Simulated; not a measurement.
{"formula": "Sc3Ru2Cd", "space_group": "P4/mmm", "property": "electric field gradients and quadrupole couplings", "method": {"name": "r²SCAN", "program": "our DFT code", "known_error": "In our tests on 74 crystals, 83 quadrupole couplings of various elements lay typically 10% from the measured ones, and within 25% four times in five, though small ones can be far off."}, "notes": ["The gradients are for atoms at rest. Vzz is the tensor's principal value of largest size. A coupling is the size of eQVzz/h, for the isotope's tabulated quadrupole moment Q (Stone, IAEA, INDC(NDS)-0833, 2021). A site's number counts its element's sites in the structure's order."], "caution": "Some of these results are doubtful; see the notes after them.", "structure": {"cell": {"a": 3.247, "c": 10.355}, "sites": [["Sc", "1a", 0, 0, 0], ["Sc", "2g", 0, 0, 0.2977], ["Ru", "2h", 0.5, 0.5, 0.1574], ["Cd", "1d", 0.5, 0.5, 0.5]], "relaxed_in": "r²SCAN", "starting_structure": "a calculated one, made by putting other elements into a structure from the Materials Project or the Crystallography Open Database and relaxing it with the learned potential PET-OMat"}, "values": {"sites": {"Sc1": {"Vzz_1e21_V_per_m2": -0.32, "asymmetry": 0.0, "Vzz_axis": "along c (towards a neighbouring Sc)", "isotope": "45Sc", "quadrupole_coupling_size_MHz": 1.69, "highest_NQR_line_MHz": 0.362}, "Sc2": {"Vzz_1e21_V_per_m2": 1.52, "asymmetry": 0.0, "Vzz_axis": "along c", "isotope": "45Sc", "quadrupole_coupling_size_MHz": 8.07, "highest_NQR_line_MHz": 1.73}, "Ru": {"Vzz_1e21_V_per_m2": 3.52, "asymmetry": 0.0, "isotope": "101Ru", "quadrupole_coupling_size_MHz": 39.1, "highest_NQR_line_MHz": 11.7}, "Cd": {"Vzz_1e21_V_per_m2": -3.59, "asymmetry": 0.0}}}, "ground_state": {"method": "r²SCAN", "program": "our DFT code", "energy_above_hull_meV_per_atom": 0, "magnetic_order": "none"}, "repeats": [{"of": "a calculation of field gradients", "report": ["Electric field gradients at Sc, by VASP in r²SCAN, for the crystal at rest. Vzz is the tensor's principal value of largest size, in 10²¹ V/m², and η its asymmetry. C_Q is the size of eQVzz/h, for ⁴⁵Sc, which has spin 7/2 and Q = −220 mb. Every atom is held where it was in our DFT code's calculation of the field gradients.", "Sc1: Vzz = −0.35 along c (towards a neighbouring Sc) and η = 0, so ⁴⁵Sc has C_Q = 1.89 MHz and its highest NQR line at 0.404 MHz. A coarser mesh of k-points changes it by 21%.", "Sc2: Vzz = +1.61 along c and η = 0, so ⁴⁵Sc has C_Q = 8.59 MHz and its highest NQR line at 1.84 MHz.", "Of these sites Sc2 counts, since its gradient is the largest.", "Vzz at other sites: Ru +3.89, Cd −3.27.", "In our tests in r²SCAN, gradients of over 10²¹ V/m² differed between the two codes by 2.5% in the median, and by 14% or more at one site in ten.", "The number of sites follows from the structure, which the repeat holds, so it isn't checked."]}], "notes_on_the_results": {"notes": ["At Sc1, a coarser mesh of k-points changes the gradient by 23%.", "At Ru and Cd, a coarser mesh of k-points may change the gradient by up to a quarter, or by 0.04 × 10²¹ V/m² where it is small."]}, "run_times": {"this_property": ["Our DFT code, r²SCAN single point with electric field gradients (6 atoms, 3,610 k-points): 13 s on 16 vCPUs (Intel Xeon).", "Our DFT code, r²SCAN single point with electric field gradients (6 atoms, 1,734 k-points): 22 s on 4 vCPUs (Intel Xeon).", "Together these used 4.9 vCPU-minutes."]}}